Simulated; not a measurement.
{"series": "Loss of an alkene from NEtMe in Si(NEtMe)Z3, in the gas", "what_changes": "the ligand Z, which stays", "about": "These values are gathered from the members' own records, and the series may have further members that aren't given here. A pair of members is compared in the methods that have both. The methods disagree on it if two put it in opposite orders, each by more than any stated margin, and it's otherwise too close to tell if one is within that margin. Signs are counted likewise. A percentage is null where the mean size is within the margin. Agreement between methods doesn't show that they're right.", "quantities": [{"quantity": "the reaction's enthalpy at 298 K, in kJ/mol", "methods_and_checks": ["Single points, in Gaussian bases, on PBE0-D3(BJ) structures, with shared vibrational and spin–orbit terms. CCSD(T) is in a triple-zeta basis, with MP2's correction to quadruple zeta. A member may never have been made. The check that follows covers only the members that are marked as within it. On 16 measured enthalpies of reductive elimination (of H2, CH4, SiH4 or a halogen, mostly from groups 13 and 14), ωB97M-V is off by a mean of 11 kJ/mol (3.7%), and passes the marks that were set beforehand."], "members": [{"member": "SiH3(NEtMe) (Z = H)", "ωB97M-V": 76.8, "PBE0-D3(BJ)": 90.7, "r²SCAN-D4": 81.5, "ωB97M(2)": 79.0, "CCSD(T)": 73.7}, {"member": "SiMe3(NEtMe) (Z = Me)", "ωB97M-V": 75.9, "PBE0-D3(BJ)": 89.0, "r²SCAN-D4": 79.5, "ωB97M(2)": 77.6, "CCSD(T)": 72.5}, {"member": "SiF3(NEtMe) (Z = F)", "ωB97M-V": 77.3, "PBE0-D3(BJ)": 90.5, "r²SCAN-D4": 81.9, "ωB97M(2)": 79.3, "CCSD(T)": 73.5}, {"member": "SiCl3(NEtMe) (Z = Cl)", "ωB97M-V": 77.0, "PBE0-D3(BJ)": 90.5, "r²SCAN-D4": 80.4, "ωB97M(2)": 79.6, "CCSD(T)": 74.3}, {"member": "Si(NMe2)3(NEtMe) (Z = NMe2, dimethylamido)", "ωB97M-V": 82.4, "PBE0-D3(BJ)": 94.4, "r²SCAN-D4": 85.1, "ωB97M(2)": 83.8, "CCSD(T)": 78.5}, {"member": "Si(NEtMe)4 (Z = NEtMe, ethylmethylamido)", "ωB97M-V": 82.6, "PBE0-D3(BJ)": 94.7, "r²SCAN-D4": 85.1, "ωB97M(2)": 83.9}, {"member": "Si(NEtMe)(OMe)3 (Z = OMe, methoxo)", "ωB97M-V": 78.9, "PBE0-D3(BJ)": 91.5, "r²SCAN-D4": 82.5, "ωB97M(2)": 80.5, "CCSD(T)": 75.4}], "agreement": {"margin": 4.0, "all methods": {"on_each_member's_sign": {"agree": 7, "disagree": 0}, "on_each_pair's_order": {"agree": 3, "disagree": 0, "too_close_to_tell": 18}}, "PBE0-D3(BJ) against ωB97M-V": {"on_each_member's_sign": {"agree": 7, "disagree": 0}, "on_each_pair's_order": {"agree": 4, "disagree": 0, "too_close_to_tell": 17}, "mean_difference": 12.9, "mean_absolute_difference_as_percent_of_the_mean_size": 16.4, "mean_absolute_difference_in_changes_between_members_as_percent_of_their_mean_size": null}, "r²SCAN-D4 against ωB97M-V": {"on_each_member's_sign": {"agree": 7, "disagree": 0}, "on_each_pair's_order": {"agree": 4, "disagree": 0, "too_close_to_tell": 17}, "mean_difference": 3.59, "mean_absolute_difference_as_percent_of_the_mean_size": 4.6, "mean_absolute_difference_in_changes_between_members_as_percent_of_their_mean_size": null}, "ωB97M(2) against ωB97M-V": {"on_each_member's_sign": {"agree": 7, "disagree": 0}, "on_each_pair's_order": {"agree": 8, "disagree": 0, "too_close_to_tell": 13}, "mean_difference": 1.83, "mean_absolute_difference_as_percent_of_the_mean_size": 2.3, "mean_absolute_difference_in_changes_between_members_as_percent_of_their_mean_size": null}, "CCSD(T) against ωB97M-V": {"on_each_member's_sign": {"agree": 6, "disagree": 0}, "on_each_pair's_order": {"agree": 4, "disagree": 0, "too_close_to_tell": 11}, "mean_difference": -3.4, "mean_absolute_difference_as_percent_of_the_mean_size": 4.4, "mean_absolute_difference_in_changes_between_members_as_percent_of_their_mean_size": null}}}, {"quantity": "the saddle point's enthalpy over the separate reactants at 298 K, in kJ/mol", "methods_and_checks": ["Single points, in Gaussian bases, on PBE0-D3(BJ) structures, with shared vibrational and spin–orbit terms. CCSD(T) is in a triple-zeta basis, with MP2's correction to quadruple zeta. A member may never have been made. The check that follows covers only the members that are marked as within it. A check on 9 measured activation energies (of β-hydride elimination from alkyls of B, Al and Ga, and of the decay of SiH4, Si2H6 and GeH4) missed its marks, as only 5 gave a saddle in PBE0. With ωB97M-V added for such saddles, 9 of the same cases give one, and ωB97M-V is off by a mean of 10 kJ/mol (6.3%), and most on Si2H6, whose saddle lies under its products. Its changes between like molecules are 83% off, and too few are clear for a verdict."], "members": [{"member": "SiH3(NEtMe) (Z = H)", "ωB97M-V": 286.8, "PBE0-D3(BJ)": 281.5, "r²SCAN-D4": 274.4, "ωB97M(2)": 287.6, "CCSD(T)": 286.5}, {"member": "SiMe3(NEtMe) (Z = Me)", "ωB97M-V": 273.4, "PBE0-D3(BJ)": 269.0, "r²SCAN-D4": 263.9, "ωB97M(2)": 275.0, "CCSD(T)": 274.7}, {"member": "SiF3(NEtMe) (Z = F)", "ωB97M-V": 311.9, "PBE0-D3(BJ)": 303.3, "r²SCAN-D4": 286.3, "ωB97M(2)": 314.7, "CCSD(T)": 313.2}, {"member": "SiCl3(NEtMe) (Z = Cl)", "ωB97M-V": 305.9, "PBE0-D3(BJ)": 297.0, "r²SCAN-D4": 278.6, "ωB97M(2)": 307.2, "CCSD(T)": 305.4}, {"member": "Si(NMe2)3(NEtMe) (Z = NMe2, dimethylamido)", "ωB97M-V": 282.9, "PBE0-D3(BJ)": 279.2, "r²SCAN-D4": 274.3, "ωB97M(2)": 283.3, "CCSD(T)": 282.1}, {"member": "Si(NEtMe)4 (Z = NEtMe, ethylmethylamido)", "ωB97M-V": 284.8, "PBE0-D3(BJ)": 282.3, "r²SCAN-D4": 277.3, "ωB97M(2)": 286.1}, {"member": "Si(NEtMe)(OMe)3 (Z = OMe, methoxo)", "ωB97M-V": 286.1, "PBE0-D3(BJ)": 282.4, "r²SCAN-D4": 277.0, "ωB97M(2)": 287.4, "CCSD(T)": 286.3}], "agreement": {"margin": 4.0, "all methods": {"on_each_member's_sign": {"agree": 7, "disagree": 0}, "on_each_pair's_order": {"agree": 13, "disagree": 0, "too_close_to_tell": 8}}, "PBE0-D3(BJ) against ωB97M-V": {"on_each_member's_sign": {"agree": 7, "disagree": 0}, "on_each_pair's_order": {"agree": 15, "disagree": 0, "too_close_to_tell": 6}, "mean_difference": -5.3, "mean_absolute_difference_as_percent_of_the_mean_size": 1.8, "mean_absolute_difference_in_changes_between_members_as_percent_of_their_mean_size": 18.7}, "r²SCAN-D4 against ωB97M-V": {"on_each_member's_sign": {"agree": 7, "disagree": 0}, "on_each_pair's_order": {"agree": 13, "disagree": 0, "too_close_to_tell": 8}, "mean_difference": -14.3, "mean_absolute_difference_as_percent_of_the_mean_size": 4.9, "mean_absolute_difference_in_changes_between_members_as_percent_of_their_mean_size": 59.1}, "ωB97M(2) against ωB97M-V": {"on_each_member's_sign": {"agree": 7, "disagree": 0}, "on_each_pair's_order": {"agree": 15, "disagree": 0, "too_close_to_tell": 6}, "mean_difference": 1.36, "mean_absolute_difference_as_percent_of_the_mean_size": 0.5, "mean_absolute_difference_in_changes_between_members_as_percent_of_their_mean_size": 5.4}, "CCSD(T) against ωB97M-V": {"on_each_member's_sign": {"agree": 6, "disagree": 0}, "on_each_pair's_order": {"agree": 12, "disagree": 0, "too_close_to_tell": 3}, "mean_difference": 0.2, "mean_absolute_difference_as_percent_of_the_mean_size": 0.3, "mean_absolute_difference_in_changes_between_members_as_percent_of_their_mean_size": 6.3}}}]}